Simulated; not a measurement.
{"formula": "LiEu2RuO6", "space_group": "P2_1/c", "property": "band gap", "method": {"name": "HSE06, without phonons or spin–orbit coupling", "program": "dft", "known_error": "In our one test on a magnet of a 4d or 5d metal HSE06's gap was about 2 eV wider than the measured one, and in 44 magnetic insulators of 3d metals it missed by 0.7 eV on average."}, "notes": ["Whether the gap is direct is judged in the zone of the magnetic cell, which is twice as large as the crystal's primitive cell and folds its bands.", "Excitations within a partly filled d shell can absorb light far below this gap.", "HSE06 with spin–orbit coupling isn't set up here for magnets.", "Spin–orbit coupling, which is left out, splits a partly filled f shell, and may change this gap markedly.", "The remaining notes are on the crystal's structure and ground state.", "r²SCAN puts Eu's filled 4f levels too high, which narrows the gap of a compound of divalent Eu or closes it, and its volume can be 5% too small. It also binds trivalent Eu too weakly, by about 0.6 eV for each Eu atom beyond its usual error, in our test against measurement.", "r²SCAN can choose the wrong magnetic order, or give one to a crystal that really has none."], "caution": "Some of these results are doubtful; see the notes after them.", "values": {"band_gap_eV": 2.52, "gap_type": "indirect, but nearly direct", "least_direct_gap_eV": 2.55, "band_gap_with_spin_orbit_eV": null}, "structure": {"cell": {"a": 5.391, "b": 5.669, "c": 9.288, "beta": 125.05}, "sites": [["Li", "2a", 0, 0, 0], ["Eu", "4e", 0.2422, 0.0642, 0.7493], ["Ru", "2d", 0.5, 0, 0.5], ["O", "4e", 0.154, 0.1764, 0.4552], ["O", "4e", 0.2775, 0.7053, 0.4529], ["O", "4e", 0.346, 0.0295, 0.2535]], "relaxed_in": "r²SCAN", "starting_structure": "a calculated one from the Alexandria database"}, "ground_state": {"method": "r²SCAN", "program": "dft", "energy_above_hull_meV_per_atom": 0, "band_gap_eV": 0.16, "magnetic_order": "antiferromagnetic"}, "notes_on_the_results": {"notes": ["HSE06 can hold up moments and open a false gap in a compound of a 4d or 5d metal that is really a metal, as many ruthenates and molybdates are.", "The remaining notes are on the crystal's structure and ground state.", "Its Eu has a moment of about 6 μB, which marks it as trivalent, or nearly so. The real trivalent ion has no moment in its ground state, since its orbital moment, which is left out here, cancels its spin. r²SCAN also puts its one empty majority-spin 4f level at or just above the Fermi level, which closes any real gap or makes it far too narrow.", "Against the structure on which the magnetic orders were first compared, the lowest one's relaxation shifts atoms by up to 0.08 Å.", "The ground state leaves out spin–orbit coupling, which is strong on Ru, and can change or remove the moments, and with them the order and any gap."]}, "run_times": {"this_property": ["HSE06 single point with band energies (40 atoms, 18 k-points, bands at 9 k-points, spin-polarised): 1.9 min on 32 vCPUs (Intel Xeon)."]}}